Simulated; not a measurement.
{"material": "AlN with Ca on 8.33% of the cation sites and Hf on 8.33% of the cation sites, as a (0001) film at -1% biaxial strain", "series": ["AlN with 4 X on cation sites and 4 Hf on cation sites, in a cell of 48 formula units, as a film at -1% strain: the element X changes", "AlN with 4 Ca on cation sites and 4 X on cation sites, in a cell of 48 formula units, as a film at -1% strain: the element X changes", "AlN with 4 Ca on cation sites and 4 Hf on cation sites, in a cell of 48 formula units, as a film: the strain changes", "AlN with n Ca on cation sites and n Hf on cation sites, in a cell of 48 formula units, as a film at -1% strain: the number n changes"], "method": "Plane-wave PAW DFT in our DFT code, with static nuclei, in a neutral periodic cell of 48 formula units, Al40Ca4Hf4N48. Structures were searched with the learned potential PET-MAD, which also proposed the steps, and relaxed on r²SCAN+rVV10's forces at the k-point (¼, ¼, ¼). Values in r²SCAN, PBEsol and LDA are each relaxed again in that functional, on its own lattice, and HSE06's are single points on the r²SCAN+rVV10 structures. Energies, gaps and charges are taken on four k-points that include Γ, after a search for lower electronic states, which also tries spin in the main method, and in the others if the gap is narrow. A gap is between the last filled and the first empty level there, a defect's included. The smooth cutoff is centred at 570 eV, or 510 eV in HSE06. The film is a bulk cell with no surfaces, whose plane is held at this strain from the same composition's stress-free wurtzite phase (positive is tensile). Its height is free. The cations are in one fixed quasi-random arrangement. Coordinations are Hoppe's effective ones, with their weighted bond lengths. The layered structure is the wurtzite's own cell, relaxed with each column's mean buckling held at zero, so it needn't be a minimum. Two cells' levels are lined up by the mean electrostatic potential at their N atoms. There is no vibrational, surface or interface energy.", "known_errors": ["The checks against measurements give mean differences, for r²SCAN+rVV10 unless another method is named. Our marks were set beforehand. A value's is in brackets, and changes between compositions or stresses have to be within 50% of their size, with 80% going the right way.", "The lattice constant a, against AlScN and GaScN films: 0.8% off on 13 values (mark 1%); the changes are 31% off; 9 of 9 go the right way. This met our marks.", "The ratio c/a, against AlScN, AlBN, GaScN and ZnMgO films: 0.9% off on 20 values (mark 1.5%); the changes are 33% off; 12 of 12 go the right way. This met our marks.", "The HSE06 gap, against AlScN, AlBN, AlYN and ZnMgO films: 12% off on 13 values (mark 10%); the changes are 39% off; 7 of 8 go the right way. This missed our marks.", "The dopant's share past which rock salt is lower than wurtzite, against where it first appears in films: 33% off on 4 values (mark 25%). This missed our marks. It's 49% against 35 to 40% in AlScN, 37% against 58% in ZnMgO, and 19% against 30% in AlCrN.", "Other dopants weren't checked, nor the effects of vacancies or strain.", "VASP's r²SCAN+rVV10 differs by 1% on 7 energies (of 339 meV per formula unit on average).", "In undoped crystals, on 33 energies (of 350 meV per formula unit on average), the differences from the RPA are 3% for r²SCAN+rVV10, 5% for r²SCAN, 9% for PBEsol, 6% for LDA and 4% for HSE06.", "A doped cell's stress-free phases are searched twice, the second time harder. So a lower form may remain.", "Another quasi-random arrangement of the dopants changed 36 energies between phases by 5% on average, and 27 meV per formula unit at most."], "energy_over_the_wurtzite_phase_meV_per_formula_unit": {"layered hexagonal (held flat)": {"r²SCAN+rVV10": 436.6, "r²SCAN": 440.1, "PBEsol": 393.2, "LDA": 400.0, "HSE06": 433.9, "methods_agree_on_the_sign": "yes"}}, "lowest_of_these": {"r²SCAN+rVV10": "wurtzite", "r²SCAN": "wurtzite", "PBEsol": "wurtzite", "LDA": "wurtzite", "HSE06": "wurtzite"}, "changes": {"from": "AlN with Ca on 8.33% of the cation sites and Hf on 8.33% of the cation sites, as a (0001) film at 0% biaxial strain", "the layered hexagonal (held flat) phase's energy over the wurtzite phase's, in meV per formula unit": {"r²SCAN+rVV10": 72.2, "r²SCAN": 70.4, "PBEsol": 71.2, "LDA": 74.5, "HSE06": 70.9, "methods_agree_on_the_sign": "yes"}, "the wurtzite phase's gap, in eV": {"r²SCAN+rVV10": -0.02, "r²SCAN": -0.02, "PBEsol": -0.02, "LDA": -0.02, "HSE06": -0.02, "methods_agree_on_the_sign": "too close to tell"}, "the wurtzite phase's last filled and first empty levels, in eV": {"HSE06": [-0.03, -0.04]}}, "phases": {"wurtzite": {"search": "PET-MAD relaxed 17 starts, of which 17 kept this phase, and r²SCAN+rVV10 refined 1.", "r²SCAN+rVV10": {"a_A": 3.171, "c_A": 5.084, "c_over_a": 1.603, "mean_u": 0.383, "least_and_most_buckling_of_a_column_A": [0.27, 0.7], "volume_per_cation_site_A3": 22.13, "by_element": {"Al": {"coordination": 3.9, "bond_A": 1.893, "bader_charge_e": 2.49}, "Ca": {"coordination": 4.0, "bond_A": 2.239, "bader_charge_e": 1.43}, "Hf": {"coordination": 4.1, "bond_A": 2.043, "bader_charge_e": 2.33}, "N": {"coordination": 3.7, "bond_A": 1.908, "bader_charge_e": -2.39}}, "mean_stress_in_the_plane_GPa": -3.9}, "r²SCAN": {"a_A": 3.175, "c_A": 5.092}, "PBEsol": {"a_A": 3.178, "c_A": 5.087}, "LDA": {"a_A": 3.153, "c_A": 5.044}, "gap_eV": {"r²SCAN+rVV10": 2.87, "r²SCAN": 2.89, "PBEsol": 2.46, "LDA": 2.44, "HSE06": 3.68}}, "layered hexagonal (held flat)": {"r²SCAN+rVV10": {"a_A": 3.171, "c_A": 4.607, "c_over_a": 1.453, "mean_u": 0.5, "least_and_most_buckling_of_a_column_A": [0.0, 0.0], "volume_per_cation_site_A3": 20.06, "by_element": {"Al": {"coordination": 3.3, "bond_A": 1.814, "bader_charge_e": 2.52}, "Ca": {"coordination": 4.4, "bond_A": 2.154, "bader_charge_e": 1.35}, "Hf": {"coordination": 4.2, "bond_A": 2.021, "bader_charge_e": 2.34}, "N": {"coordination": 3.2, "bond_A": 1.835, "bader_charge_e": -2.4}}, "mean_stress_in_the_plane_GPa": -33.9}, "r²SCAN": {"a_A": 3.175, "c_A": 4.633}, "PBEsol": {"a_A": 3.178, "c_A": 4.582}, "LDA": {"a_A": 3.153, "c_A": 4.528}, "gap_eV": {"r²SCAN+rVV10": 2.28, "r²SCAN": 2.33, "PBEsol": 1.79, "LDA": 1.72, "HSE06": 2.99}, "last_filled_and_first_empty_levels'_shifts_from_the_wurtzite_phase_eV": {"HSE06": [0.86, 0.17]}}}, "r²SCAN+rVV10_structure_of_the_wurtzite_phase": {"cell_A": [[9.513, 0.0, 0.0], [0.0, 10.984, 0.0], [0.0, 0.0, 10.168]], "fractional_positions": {"Al": "0.0006 0.9993 0.9983; 0.1639 0.2467 0.9957; 0.0006 0.1621 0.2485; 0.1605 0.4061 0.2500; 0.9970 0.9985 0.5012; 0.1594 0.2508 0.5000; 0.9970 0.1653 0.7483; 0.1617 0.4088 0.7488; 0.0070 0.5026 0.9935; 0.1574 0.7556 0.0038; 0.0010 0.6719 0.2554; 0.1595 0.9254 0.2504; 0.9948 0.5015 0.5093; 0.1561 0.7573 0.5022; 0.9983 0.6685 0.7488; 0.1587 0.9185 0.7541; 0.3299 0.9974 0.9952; 0.5005 0.2533 0.0040; 0.3307 0.1726 0.2442; 0.5048 0.4034 0.2480; 0.5035 0.2460 0.4949; 0.3315 0.1575 0.7526; 0.3284 0.4910 0.0159; 0.4995 0.7510 0.9997; 0.5047 0.9289 0.2566; 0.5077 0.7554 0.5069; 0.4980 0.9154 0.7513; 0.8320 0.2524 0.9901; 0.6685 0.1598 0.2556; 0.6720 0.9967 0.5038; 0.8343 0.2460 0.5042; 0.6652 0.1650 0.7422; 0.8377 0.4181 0.7530; 0.6654 0.5011 0.9964; 0.8424 0.7509 0.9932; 0.8379 0.9234 0.2563; 0.6761 0.5005 0.5105; 0.8378 0.7525 0.5081; 0.6749 0.6716 0.7497; 0.8404 0.9151 0.7485", "Ca": "0.3327 0.0105 0.4977; 0.5035 0.4018 0.7535; 0.3296 0.6676 0.7624; 0.6673 0.0046 0.9885", "Hf": "0.3273 0.6722 0.2299; 0.3300 0.4915 0.4815; 0.8405 0.4130 0.2465; 0.6718 0.6749 0.2504", "N": "0.9974 0.0037 0.1867; 0.1592 0.2480 0.1829; 0.9974 0.1648 0.4377; 0.1389 0.4117 0.4331; 0.9984 0.0047 0.6880; 0.1632 0.2443 0.6903; 0.9971 0.1664 0.9372; 0.1682 0.4138 0.9407; 0.0140 0.5090 0.1839; 0.1492 0.7626 0.1903; 0.9958 0.6622 0.4411; 0.1421 0.9099 0.4295; 0.0015 0.4993 0.6958; 0.1423 0.7626 0.6836; 0.0046 0.6640 0.9380; 0.1633 0.9168 0.9455; 0.3321 0.0033 0.1952; 0.5064 0.2419 0.1910; 0.3288 0.2067 0.4228; 0.5248 0.4129 0.4379; 0.3266 0.9935 0.7162; 0.4942 0.2150 0.6718; 0.3341 0.1688 0.9445; 0.4955 0.4217 0.9749; 0.3315 0.4824 0.2129; 0.5041 0.7679 0.1868; 0.3331 0.6791 0.4406; 0.5229 0.9076 0.4363; 0.3106 0.4843 0.6708; 0.5227 0.7573 0.6863; 0.3272 0.6607 0.9977; 0.4763 0.9013 0.9341; 0.6725 0.9997 0.2095; 0.8331 0.2391 0.1833; 0.6722 0.1647 0.4422; 0.8352 0.4144 0.4471; 0.6724 0.9975 0.6976; 0.8342 0.2529 0.6899; 0.6627 0.2003 0.9224; 0.8379 0.4219 0.9477; 0.6619 0.4983 0.1879; 0.8468 0.7580 0.1860; 0.6729 0.6642 0.4487; 0.8356 0.9141 0.4448; 0.6902 0.5112 0.6913; 0.8372 0.7508 0.6922; 0.6686 0.6681 0.9472; 0.8591 0.9048 0.9300"}}, "run_times": ["one phase's search with PET-MAD, and its r²SCAN+rVV10 relaxations in our DFT code, 2 runs (96 atoms): 186 to 216 s each on 8 vCPUs (AMD EPYC).", "one phase's r²SCAN+rVV10 relaxations in our DFT code as a clamped film, with starts and steps from PET-MAD (96 atoms): 192 s on 8 vCPUs (Intel Xeon).", "one route's r²SCAN+rVV10 relaxations and elastic bands in our DFT code, with starts and steps from PET-MAD (96 atoms): 831 s on 8 vCPUs (AMD EPYC 9755).", "r²SCAN+rVV10 single points in our DFT code, with a search for lower electronic states and Bader charges (96 atoms): 547 s on 8 vCPUs (Intel Xeon 6975P-C).", "the phases, bands and saddle relaxed again in r²SCAN, in our DFT code, with steps from PET-MAD (96 atoms): 615 s on 8 vCPUs (Intel Xeon 6975P-C).", "r²SCAN single points in our DFT code, with a search for lower electronic states (96 atoms): 233 s on 8 vCPUs (AMD EPYC 9755).", "the phases, bands and saddle relaxed again in PBEsol, in our DFT code, with steps from PET-MAD (96 atoms): 321 s on 8 vCPUs (AMD EPYC 9755).", "PBEsol single points in our DFT code, with a search for lower electronic states (96 atoms): 41 s on 8 vCPUs (AMD EPYC 9755).", "the phases, bands and saddle relaxed again in LDA, in our DFT code, with steps from PET-MAD (96 atoms): 360 s on 8 vCPUs (AMD EPYC 9755).", "LDA single points in our DFT code, with a search for lower electronic states (96 atoms): 51 s on 8 vCPUs (AMD EPYC 9755).", "HSE06 single points in our DFT code, with a search for lower electronic states (96 atoms): 26 s on one H100."]}